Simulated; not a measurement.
{"formula": "Ti2MnRh", "space_group": "P4/mmm", "property": "electron–phonon coupling and superconductivity", "method": {"name": "Harmonic phonons and their coupling to the electrons by linear response in r²SCAN, without spin–orbit coupling, and then the isotropic Eliashberg equations, with an assumed μ* of 0.13, the conventional value (arXiv:cond-mat/9604124), which we take at the phonons' root mean square energy", "program": "dft", "known_error": "In our tests on 39 superconductors it gave 0.3 to 5.5 times the measured transition temperature, and typically 1.3 times, on 20 its λ was typically 1.5 times the value inferred from experiment, and a few metals that hardly superconduct, or don't, got transitions of up to 12 K."}, "notes": ["The mesh of phonons stands for a supercell 12 Å wide. The electrons' smearing of 0.4 eV, with which the phonons were calculated, can hide a weak charge-density wave. For the sums over the Fermi surface, the phonons and their coupling were interpolated onto a much denser mesh.", "A transition temperature of zero means that none was found down to 0.1 K."], "caution": "Some of these results are doubtful; see the notes after them.", "structure": {"cell": {"a": 3.01, "c": 6.075}, "sites": [["Ti", "2g", 0, 0, 0.2345], ["Mn", "1c", 0.5, 0.5, 0], ["Rh", "1d", 0.5, 0.5, 0.5]], "relaxed_in": "r²SCAN", "starting_structure": "a calculated one from the Open Quantum Materials Database"}, "values": {"electron_phonon_coupling_lambda": 0.08, "lambda_by_the_element_that_moves": {"Ti": 0.04, "Mn": 0.02, "Rh": 0.03}, "three_lowest_branches_share_of_lambda_percent": 35, "most_strongly_coupled_share_of_the_zone_that_gives_half_of_lambda_percent": 19, "superconducting_temperature_K": 0.0, "superconducting_temperature_at_other_mu_star_K": {"0.10": 0, "0.16": 0}, "superconducting_temperature_anisotropic_K": 0.0, "sommerfeld_coefficient_with_phonon_enhancement_mJ_per_K2_per_mol_of_formula_units": 1.9, "states_of_both_spins_at_fermi_level_per_eV_per_atom": 0.18, "plasma_energy_eV": 2.7, "root_mean_square_fermi_speed_1e6_m_per_s": 0.46, "coupling_weighted_logarithmic_mean_phonon_energy_meV": 25, "coupling_weighted_root_mean_square_phonon_energy_meV": 28, "lambda_times_mean_square_phonon_energy_meV2": 67, "phonon_energy_below_which_half_of_lambda_lies_meV": 25, "highest_phonon_energy_meV": 48}, "ground_state": {"method": "r²SCAN", "program": "dft", "energy_above_hull_meV_per_atom": 0, "magnetic_order": "none"}, "notes_on_the_results": {"notes": ["With an eighth of the points on the mesh for the Fermi surface, λ comes out 2% lower. The full mesh's density of states is within 3% of the converged one. The phonons' own mesh wasn't refined.", "The remaining notes are on the crystal's structure and ground state.", "Learned potentials relaxed some other structures of this formula and put them higher, and DFT didn't calculate them, so one may still be lower."]}, "run_times": {"this_property": ["r²SCAN single point (4 atoms, 192 k-points): 3 s on 4 vCPUs (Intel Xeon).", "r²SCAN relaxation (4 atoms, 648 k-points, 4 steps): 7 s on 4 vCPUs (Intel Xeon).", "r²SCAN relaxation (4 atoms, 3,872 k-points, 3 steps): 12 s on 16 vCPUs (Intel Xeon).", "r²SCAN DFPT electron–phonon coupling with its ground state, Boltzmann resistivity and Eliashberg equations (4 atoms, 864 k-points, 32-point q-mesh, 10,976-point fine k- and q-mesh): 5.5 min on 60 vCPUs (Intel Xeon).", "Together these used 5.5 vCPU-hours."]}}